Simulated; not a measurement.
{"material": "Cu(111) on OsB₂(110) (ruthenium diboride structure)", "family": "metal films on borides", "design": {"metal": "Cu(111)", "substrate": "OsB2(110)"}, "interface": "Cu(111) on OsB₂(110) (ruthenium diboride structure)", "metal_structure": "fcc", "model": "A clean film on a clean face, at 0 K. It is strained to a common cell with at least six of its atoms to a layer, and never to a smaller one or a multiple of that, even where the two lattices match, so it usually meets the face at many different sites. The work of adhesion is the work to part them, or twice the metal's surface energy if that is less. The contact angle follows from it by the Young–Dupré equation.", "method": "r²SCAN+rVV10 with PAW at 450 eV, in the DFT code. The learned potential PET-MAD searched for the face's reconstruction and the film's placing, and DFT relaxed the lowest that it found, with the ceramic's lower half held and the film's outer layers rigid. There is no dipole correction. Each material's crystal and surface energy, and an insulator's band edges, were calculated once beforehand, and aren't among this design's timed runs.", "check_against_measurements": {"summary": "The work of adhesion was compared with published wetting, mostly read at second hand (Samsonov 1973, Passerone 2006 and 2007, and others). Nearly all is of liquid drops, whose works were divided by 0.78, the median ratio of the liquids' measured tensions to the calculated surface energies. On 18 pairs, changes were 1.21 J/m² off, against 1.36 for predicting none. All 18 were calculated to wet fully, though 13 were measured at over 90°, perhaps on oxidised faces. Each value is then twice the metal's surface energy, whatever the substrate. With one disputed pair, Cu on TiB₂, the method is no better than predicting no change. The height is unchecked. Those pairs are all on TiB₂, ZrB₂ and HfB₂, so the other borides are unchecked, as are films of Sb, Bi and compounds.", "properties": {"work of adhesion": {"bar": "missed, with an error in a change of 1.21 J/m² where at most 0.45 was allowed, and 55% of signs right where 80% were needed", "least_change_taken_as_resolved": "1.3 J/m²"}}}, "known_limit": "The work to part is the strained film's, while the metal's surface energy is the unstrained one. The contact angle, the cap on the work of adhesion and any interface energy therefore mix the two, and may be biased where the strain changes the film's area by over 5%, as it does in this cell. The size of that bias wasn't calculated.", "work_of_adhesion_J_per_m2": 3.51, "work_to_part_J_per_m2": 3.51, "work_to_part_before_sides_relax_J_per_m2": 3.71, "work_to_part_by_PET_MAD_J_per_m2": 2.87, "given_back_as_sides_relax_J_per_m2": {"film": 0.06, "ceramic": 0.14}, "contact_angle_degrees": 27, "metal_surface_energy_J_per_m2": 1.85, "ceramic_surface_energy_mean_of_both_faces_J_per_m2": 2.48, "first_layer_above_highest_ceramic_atom_angstrom": 1.71, "first_layer_to_nearest_ceramic_atom": {"Cu–B": {"least_angstrom": 2.03, "mean_angstrom": 2.22, "film_atoms": 15, "film_atoms_near_the_least": 13, "near_means_within_angstrom": 0.35}, "Cu–Os": {"least_angstrom": 2.56, "mean_angstrom": 2.72, "film_atoms": 15, "film_atoms_near_the_least": 13, "near_means_within_angstrom": 0.35}}, "in_the_top_angstrom_of_a_cell_of_the_bare_face": "4 B and 2 Os", "area_angstrom2": 89.3, "film_principal_strains": [0.0656, 0.0178], "angle_as_laid_between_film_shortest_in_plane_bond_and_face_shortest_repeat_degrees": 24.2, "k_mesh": [4, 2, 1], "crystals": ["OsB₂ is indexed in Pmmn, with a = 2.871 Å, b = 4.674 Å, c = 4.071 Å, as DFT relaxed it. It started from the Crystallography Open Database's entry 1510804, which PET-MAD relaxed first."], "structure_relaxed_by_PET_MAD": {"cell_angstrom": [[-5.485, 4.071, 0.0], [-5.485, -12.214, 0.0], [0.0, 0.0, 27.128]], "elements": ["B", "B", "B", "B", "B", "B", "B", "B", "Os", "Os", "Os", "Os", "Os", "Os", "Os", "Os", "B", "B", "B", "B", "B", "B", "B", "B", "B", "B", "B", "B", "B", "B", "B", "B", "Os", "Os", "Os", "Os", "Os", "Os", "Os", "Os", "B", "B", "B", "B", "B", "B", "B", "B", "B", "B", "B", "B", "B", "B", "B", "B", "Os", "Os", "Os", "Os", "Os", "Os", "Os", "Os", "B", "B", "B", "B", "B", "B", "B", "B", "B", "B", "B", "B", "B", "B", "B", "B", "Os", "Os", "Os", "Os", "Os", "Os", "Os", "Os", "B", "B", "B", "B", "B", "B", "B", "B", "Cu", "Cu", "Cu", "Cu", "Cu", "Cu", "Cu", "Cu", "Cu", "Cu", "Cu", "Cu", "Cu", "Cu", "Cu", "Cu", "Cu", "Cu", "Cu", "Cu", "Cu", "Cu", "Cu", "Cu", "Cu", "Cu", "Cu", "Cu", "Cu", "Cu", "Cu", "Cu", "Cu", "Cu", "Cu", "Cu", "Cu", "Cu", "Cu", "Cu", "Cu", "Cu", "Cu", "Cu", "Cu", "Cu", "Cu", "Cu", "Cu", "Cu", "Cu", "Cu", "Cu", "Cu", "Cu", "Cu", "Cu", "Cu", "Cu", "Cu"], "positions_angstrom": [[-7.196, -6.668, 5.5], [-7.196, -2.596, 5.5], [-7.196, -10.739, 5.5], [-1.711, -2.596, 5.5], [-4.453, -9.619, 5.5], [-4.453, -5.548, 5.5], [-4.453, 2.595, 5.5], [-4.453, -1.476, 5.5], [-8.029, -4.695, 5.966], [-2.544, -4.695, 5.966], [-8.029, -8.766, 5.966], [-2.544, -0.624, 5.966], [-5.286, -11.592, 5.967], [-5.286, -7.52, 5.967], [-5.286, 0.622, 5.967], [-5.286, -3.449, 5.967], [-6.059, -5.528, 6.246], [-6.059, -1.456, 6.246], [-6.059, -9.599, 6.246], [-6.059, 2.615, 6.246], [-8.802, -6.688, 6.247], [-3.316, -6.688, 6.247], [-3.316, 1.455, 6.247], [-3.316, -2.616, 6.247], [-5.69, -6.666, 7.864], [-5.69, -2.594, 7.864], [-5.69, -10.737, 7.864], [-5.69, 1.477, 7.864], [-8.433, -5.548, 7.864], [-2.948, -5.548, 7.864], [-8.433, -9.62, 7.864], [-2.948, -1.477, 7.864], [-6.463, -4.693, 8.377], [-6.463, -0.621, 8.377], [-6.463, -8.764, 8.377], [-0.978, -0.621, 8.377], [-9.205, -7.521, 8.376], [-3.72, -7.521, 8.376], [-3.72, 0.622, 8.376], [-3.72, -3.449, 8.376], [-4.494, -9.614, 8.829], [-4.494, -5.542, 8.829], [-4.494, 2.6, 8.829], [-4.494, -1.471, 8.829], [-7.237, -6.672, 8.829], [-7.237, -2.6, 8.829], [-7.237, -10.743, 8.829], [-1.752, -2.6, 8.829], [-9.659, -6.668, 10.332], [-4.169, -6.67, 10.328], [-4.162, 1.476, 10.333], [-4.158, -2.596, 10.33], [-6.913, -5.545, 10.334], [-6.906, -1.476, 10.332], [-6.91, -9.616, 10.334], [-1.42, -1.474, 10.332], [-4.956, -8.776, 10.813], [-4.941, -4.704, 10.803], [-4.951, 3.438, 10.808], [-4.939, -0.634, 10.805], [-7.703, -7.512, 10.803], [-7.706, -3.441, 10.792], [-2.203, 0.631, 10.809], [-2.202, -3.442, 10.801], [-8.472, -5.541, 11.286], [-2.976, -5.543, 11.284], [-8.464, -9.62, 11.292], [-2.969, -1.479, 11.294], [-5.724, -6.668, 11.291], [-5.72, -2.604, 11.274], [-5.723, -10.738, 11.312], [-5.717, 1.47, 11.293], [-8.137, -6.666, 12.82], [-8.123, -2.601, 12.829], [-2.605, 1.487, 12.846], [-2.598, -2.588, 12.851], [-5.362, -9.62, 12.852], [-5.325, -5.555, 12.825], [-5.355, 2.586, 12.828], [-5.318, -1.497, 12.811], [-8.882, -4.665, 13.228], [-3.362, -4.659, 13.215], [-8.868, -8.75, 13.225], [-3.352, -0.597, 13.217], [-6.14, -7.507, 13.233], [-6.134, -3.482, 13.188], [-6.127, -11.609, 13.253], [-6.118, 0.565, 13.219], [-6.966, -5.529, 13.603], [-6.931, -1.496, 13.627], [-6.963, -9.588, 13.791], [-1.427, -1.496, 13.803], [-9.698, -6.673, 13.838], [-4.196, -6.634, 13.847], [-4.224, 1.463, 13.747], [-4.216, -2.583, 13.782], [-15.772, -15.859, 15.554], [-18.374, -16.221, 15.515], [-14.78, -13.492, 15.649], [-17.292, -13.764, 15.581], [-14.362, -18.005, 15.612], [-13.69, -10.857, 15.381], [-16.173, -11.243, 15.602], [-13.21, -15.604, 15.459], [-12.664, -8.501, 15.553], [-15.271, -8.728, 15.611], [-12.319, -13.027, 15.58], [-11.458, -6.122, 15.572], [-14.053, -6.282, 15.499], [-11.129, -10.593, 15.559], [-10.008, -8.128, 15.534], [-14.449, -16.491, 17.57], [-17.022, -16.788, 17.554], [-13.369, -14.104, 17.574], [-15.945, -14.355, 17.604], [-18.501, -14.648, 17.57], [-12.294, -11.572, 17.562], [-14.806, -11.884, 17.557], [-17.389, -12.193, 17.55], [-11.21, -9.132, 17.555], [-13.787, -9.456, 17.549], [-16.352, -9.71, 17.579], [-10.092, -6.721, 17.589], [-12.685, -6.997, 17.562], [-15.221, -7.235, 17.562], [-14.13, -4.818, 17.551], [-13.102, -17.175, 19.572], [-15.662, -17.447, 19.572], [-12.005, -14.732, 19.572], [-14.565, -15.004, 19.572], [-17.124, -15.275, 19.572], [-10.908, -12.29, 19.572], [-13.468, -12.561, 19.572], [-16.027, -12.832, 19.572], [-9.811, -9.847, 19.572], [-12.371, -10.118, 19.572], [-14.93, -10.39, 19.572], [-8.714, -7.404, 19.572], [-11.274, -7.675, 19.572], [-13.833, -7.947, 19.572], [-12.736, -5.504, 19.572], [-15.784, -15.909, 21.628], [-18.343, -16.18, 21.628], [-14.687, -13.466, 21.628], [-17.246, -13.737, 21.628], [-14.321, -18.08, 21.628], [-13.59, -11.023, 21.628], [-16.149, -11.294, 21.628], [-13.224, -15.637, 21.628], [-12.493, -8.58, 21.628], [-15.052, -8.852, 21.628], [-12.127, -13.194, 21.628], [-11.396, -6.137, 21.628], [-13.955, -6.409, 21.628], [-11.03, -10.752, 21.628], [-9.933, -8.309, 21.628]]}, "structure_relaxed_by_DFT": {"cell_angstrom": [[-5.485, 4.071, 0.0], [-5.485, -12.214, 0.0], [0.0, 0.0, 27.128]], "elements": ["B", "B", "B", "B", "B", "B", "B", "B", "Os", "Os", "Os", "Os", "Os", "Os", "Os", "Os", "B", "B", "B", "B", "B", "B", "B", "B", "B", "B", "B", "B", "B", "B", "B", "B", "Os", "Os", "Os", "Os", "Os", "Os", "Os", "Os", "B", "B", "B", "B", "B", "B", "B", "B", "B", "B", "B", "B", "B", "B", "B", "B", "Os", "Os", "Os", "Os", "Os", "Os", "Os", "Os", "B", "B", "B", "B", "B", "B", "B", "B", "B", "B", "B", "B", "B", "B", "B", "B", "Os", "Os", "Os", "Os", "Os", "Os", "Os", "Os", "B", "B", "B", "B", "B", "B", "B", "B", "Cu", "Cu", "Cu", "Cu", "Cu", "Cu", "Cu", "Cu", "Cu", "Cu", "Cu", "Cu", "Cu", "Cu", "Cu", "Cu", "Cu", "Cu", "Cu", "Cu", "Cu", "Cu", "Cu", "Cu", "Cu", "Cu", "Cu", "Cu", "Cu", "Cu", "Cu", "Cu", "Cu", "Cu", "Cu", "Cu", "Cu", "Cu", "Cu", "Cu", "Cu", "Cu", "Cu", "Cu", "Cu", "Cu", "Cu", "Cu", "Cu", "Cu", "Cu", "Cu", "Cu", "Cu", "Cu", "Cu", "Cu", "Cu", "Cu", "Cu"], "positions_angstrom": [[-7.196, -6.668, 5.5], [-7.196, -2.596, 5.5], [-7.196, -10.739, 5.5], [-1.711, -2.596, 5.5], [-4.453, -9.619, 5.5], [-4.453, -5.548, 5.5], [-4.453, 2.595, 5.5], [-4.453, -1.476, 5.5], [-8.029, -4.695, 5.966], [-2.544, -4.695, 5.966], [-8.029, -8.766, 5.966], [-2.544, -0.624, 5.966], [-5.286, -11.592, 5.967], [-5.286, -7.52, 5.967], [-5.286, 0.622, 5.967], [-5.286, -3.449, 5.967], [-6.059, -5.528, 6.246], [-6.059, -1.456, 6.246], [-6.059, -9.599, 6.246], [-6.059, 2.615, 6.246], [-8.802, -6.688, 6.247], [-3.316, -6.688, 6.247], [-3.316, 1.455, 6.247], [-3.316, -2.616, 6.247], [-5.69, -6.666, 7.864], [-5.69, -2.594, 7.864], [-5.69, -10.737, 7.864], [-5.69, 1.477, 7.864], [-8.433, -5.548, 7.864], [-2.948, -5.548, 7.864], [-8.433, -9.62, 7.864], [-2.948, -1.477, 7.864], [-6.463, -4.693, 8.377], [-6.463, -0.621, 8.377], [-6.463, -8.764, 8.377], [-0.978, -0.621, 8.377], [-9.205, -7.521, 8.376], [-3.72, -7.521, 8.376], [-3.72, 0.622, 8.376], [-3.72, -3.449, 8.376], [-4.494, -9.614, 8.829], [-4.494, -5.542, 8.829], [-4.494, 2.6, 8.829], [-4.494, -1.471, 8.829], [-7.237, -6.672, 8.829], [-7.237, -2.6, 8.829], [-7.237, -10.743, 8.829], [-1.752, -2.6, 8.829], [-9.67, -6.663, 10.319], [-4.182, -6.662, 10.313], [-4.172, 1.482, 10.318], [-4.17, -2.59, 10.311], [-6.924, -5.556, 10.315], [-6.919, -1.488, 10.31], [-6.919, -9.629, 10.319], [-1.426, -1.486, 10.316], [-4.963, -8.765, 10.807], [-4.954, -4.693, 10.791], [-4.956, 3.445, 10.808], [-4.953, -0.625, 10.786], [-7.708, -7.522, 10.799], [-7.712, -3.451, 10.782], [-2.206, 0.617, 10.803], [-2.204, -3.456, 10.785], [-8.477, -5.551, 11.277], [-2.981, -5.549, 11.275], [-8.463, -9.634, 11.287], [-2.971, -1.493, 11.272], [-5.724, -6.658, 11.28], [-5.721, -2.596, 11.26], [-5.723, -10.733, 11.298], [-5.718, 1.47, 11.281], [-8.145, -6.669, 12.818], [-8.131, -2.603, 12.82], [-2.629, 1.473, 12.852], [-2.619, -2.601, 12.842], [-5.384, -9.612, 12.852], [-5.357, -5.542, 12.833], [-5.368, 2.58, 12.828], [-5.347, -1.487, 12.802], [-8.904, -4.668, 13.197], [-3.38, -4.668, 13.182], [-8.881, -8.755, 13.196], [-3.358, -0.609, 13.162], [-6.15, -7.503, 13.198], [-6.141, -3.467, 13.16], [-6.137, -11.608, 13.222], [-6.141, 0.576, 13.199], [-6.984, -5.53, 13.642], [-6.939, -1.51, 13.65], [-6.972, -9.587, 13.782], [-1.444, -1.5, 13.77], [-9.707, -6.673, 13.803], [-4.204, -6.63, 13.806], [-4.231, 1.446, 13.768], [-4.223, -2.578, 13.744], [-15.778, -15.895, 15.492], [-18.4, -16.23, 15.461], [-14.774, -13.522, 15.608], [-17.287, -13.768, 15.562], [-14.349, -18.048, 15.569], [-13.719, -10.876, 15.39], [-16.178, -11.241, 15.568], [-13.209, -15.658, 15.419], [-12.711, -8.483, 15.497], [-15.282, -8.665, 15.545], [-12.326, -13.03, 15.556], [-11.484, -6.108, 15.543], [-14.094, -6.264, 15.498], [-11.166, -10.565, 15.53], [-10.058, -8.121, 15.477], [-14.457, -16.499, 17.507], [-17.041, -16.789, 17.5], [-13.373, -14.12, 17.524], [-15.944, -14.369, 17.553], [-18.507, -14.654, 17.528], [-12.311, -11.572, 17.518], [-14.816, -11.896, 17.504], [-17.392, -12.201, 17.508], [-11.238, -9.122, 17.504], [-13.808, -9.45, 17.491], [-16.354, -9.703, 17.52], [-10.095, -6.709, 17.536], [-12.7, -6.988, 17.518], [-15.235, -7.227, 17.521], [-14.155, -4.802, 17.5], [-13.102, -17.177, 19.507], [-15.662, -17.448, 19.507], [-12.005, -14.734, 19.507], [-14.565, -15.006, 19.507], [-17.124, -15.277, 19.507], [-10.908, -12.291, 19.507], [-13.468, -12.563, 19.507], [-16.027, -12.834, 19.507], [-9.811, -9.849, 19.507], [-12.37, -10.12, 19.507], [-14.93, -10.392, 19.507], [-8.714, -7.406, 19.507], [-11.274, -7.677, 19.507], [-13.833, -7.949, 19.507], [-12.736, -5.506, 19.507], [-15.783, -15.91, 21.563], [-18.343, -16.182, 21.563], [-14.686, -13.468, 21.563], [-17.246, -13.739, 21.563], [-14.321, -18.082, 21.563], [-13.589, -11.025, 21.563], [-16.149, -11.296, 21.563], [-13.224, -15.639, 21.563], [-12.492, -8.582, 21.563], [-15.052, -8.853, 21.563], [-12.127, -13.196, 21.563], [-11.395, -6.139, 21.563], [-13.955, -6.411, 21.563], [-11.03, -10.753, 21.563], [-9.933, -8.311, 21.563]]}, "run_times": ["search of a film's placings with PET-MAD (156 atoms): 98 s on 16 vCPUs (Intel Xeon).", "r²SCAN+rVV10 relaxation of a slab, 5 runs (60 to 156 atoms): 52 to 337 s each on 16 vCPUs (AMD EPYC, Intel Xeon)."]}